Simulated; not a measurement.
{"formula": "Rb4IBr2Cl", "space_group": "Imma", "property": "orbital make-up of the electronic states", "method": {"name": "r²SCAN+rVV10, with Löwdin's projections of the states", "program": "our DFT code", "known_error": "In our tests on 61 crystals, our DFT code and VASP agreed within 0.05 eV on a centre and 1 point on a share nine times in ten, but another choice of orbitals often changes a share by 10 to 60% of itself, and typically moves a centre by 0.1 eV, or by 0.3 for an early metal's d and 0.7 for a metal's p."}, "notes": ["Our DFT code projects the states on free atoms' orbitals, made orthogonal by Löwdin's method, and our own script averages over energy, so counts and shares are approximate.", "A shell's centre is the mean energy of the middle 80% of its filled states, over all its element's atoms, and its marks are the means around their 10% and 90% points. Its count includes its share of the bonds, so a formally empty shell has one too.", "Energies are from the valence-band top, and states are counted down to −17 eV. A shell may have gaps between its marks, so its centre is a mean and needn't be a level. Weight in a distant band can pull a mark far out, and the centre too.", "The shares of the highest filled and the lowest empty state are means over any states that are degenerate with them. Those within 0.3 eV can differ, since a flatter band nearby can outweigh that state.", "These states are calculated without spin–orbit coupling, which would split Br 4p, I 5p and Rb 4p.", "The remaining notes are on the crystal's structure and ground state.", "The gap of a halide in r²SCAN+rVV10 is typically 25 to 35% too narrow, by our tests.", "With spin–orbit coupling a gap in r²SCAN+rVV10 is usually too narrow, so it needn't be nearer the real one than the gap without."], "caution": "Some of these results are doubtful; see the notes after them.", "values": {"filled_shells": {"Rb 4p": {"electrons_per_atom": 6.0, "centre_eV": -9.13, "lower_mark_eV": -9.2, "upper_mark_eV": -9.0}, "I 5p": {"electrons_per_atom": 5.7, "centre_eV": -0.35, "lower_mark_eV": -0.8, "upper_mark_eV": -0.1}, "Br 4p": {"electrons_per_atom": 5.8, "centre_eV": -0.78, "lower_mark_eV": -1.2, "upper_mark_eV": -0.4}, "Cl 3p": {"electrons_per_atom": 5.8, "centre_eV": -1.02, "lower_mark_eV": -1.2, "upper_mark_eV": -0.8}}, "shares_within_0.3_eV_of_the_valence_band_top_percent": {"I 5p": 76, "Br 4p": 21, "Cl 3p": 1, "the rest": 2}, "shares_within_0.3_eV_of_the_conduction_band_bottom_percent": {"Br 4p": 1, "I 5p": 1, "the rest": 98}, "shares_of_the_highest_filled_state_percent": {"I 5p": 91, "Br 4p": 7, "Cl 3p": 1, "the rest": 1}, "shares_of_the_lowest_empty_state_percent": {"the rest": 100}}, "structure": {"cell": {"a": 9.761, "b": 9.76, "c": 13.805}, "sites": [["Rb", "8h", 0, 0.0121, 0.7456], ["Rb", "8i", 0.2422, 0.25, 0.5058], ["I", "4c", 0.25, 0.25, 0.25], ["Br", "4a", 0, 0, 0], ["Br", "4d", 0.25, 0.25, 0.75], ["Cl", "4b", 0, 0, 0.5]], "relaxed_in": "r²SCAN+rVV10", "starting_structure": "a calculated one from the Alexandria database"}, "ground_state": {"method": "r²SCAN+rVV10", "program": "our DFT code", "energy_above_hull_meV_per_atom": 20, "magnetic_order": "none"}, "notes_on_the_results": {"notes": ["The highest energy at which Rb 4p holds most of the states is −8.86 eV, and the next band begins 7.45 eV above that.", "The rest of the states lies in shells that aren't named, such as most elements' outer s, or in no orbital, as between the atoms. At the conduction-band bottom it is so large that the named shells are a poor description. Most metals' empty p shells aren't projected on, so their neighbours' counts and shares take in part of that weight."]}, "run_times": {"this_property": ["Our DFT code, r²SCAN+rVV10 single point with density of states (16 atoms, 4×4×4 k-mesh, 8×8×8 k-mesh for the density of states): 69 s on 16 vCPUs (Intel Xeon)."]}}